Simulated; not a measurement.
{"material": "TiN on CdSe(0001)", "family": "semiconductors under one contact", "design": {"semiconductor": "CdSe", "face": "(0001)", "contact": "TiN"}, "name": "TiN on CdSe(0001)", "semiconductor": "CdSe", "semiconductor_face": "(0001)", "contact": "TiN", "contact_structure": "rock salt", "contact_space_group": "Fm-3m", "spin": "none, so any magnetic order is left out", "terminating_element": null, "segregated_element": null, "method": "Periodic cells of alternating semiconductor and contact, each with two interfaces and its own orientation of the contact, which takes the strain. The learned potential PET-MAD chose each cell's endings and arrangement. Our DFT code then relaxed all but the semiconductor's middle in r²SCAN (PAW, 480 eV). A barrier joins r²SCAN's Fermi level to the bulk's HSE06 band edges through the electrostatic potential in that middle, with spin–orbit coupling in the valence edge. It is the named face's, and the interface energy is the mean of that face's and the opposite one's. The interface energy is against the bulk semiconductor and the strained contact, whose strain energy is the learned potential's, at the chemical potentials given, which are in the middle of any range that is left free, and against the pure element for any added atoms. That with no reservoir has each cell at the potentials that favour it least, of those that the two crystals allow. A relaxation has settled once its forces are under 0.12 eV/Å and the next step promises under 0.03 eV, or once they are under 0.35 eV/Å and two steps have gained under 0.03 eV.", "check_against_measurements": {"summary": "The calculated electron barriers were compared with 84 published values, for cleanly laid metals and a few silicides on 16 semiconductors, and their difference between two semiconductors under one contact was 0.42 eV off (root mean square), or 0.38 eV without two partly finished cases. Diamond, SiC, GaN and ZnO were then set aside, as their barriers had been 0.6 to 1.2 eV off in separate checks of changing the contact, and on the other eleven it was 0.30 eV off, against 0.58 eV for predicting none, with barriers that were 0.16 eV too low on average, and nearly 0.4 eV on ZnS, ZnTe and CdTe. The difference between two contacts on one III–V crystal was worse than predicting none, and so was that between two nitrides or other such compounds on Si or Ge. On Ge, counting a later comparison, six of the seven contacts that were calculated under 0.35 eV measure 0.49 to 0.60. The ordered alloys, InAs, GaSb, AlSb, AlP, BP, BAs, BeTe, CdSe, the polar faces of CdS, compound contacts on any of these but Si and Ge, hole barriers, interface energies and the effect of changing the face are unchecked.", "properties": {"electron barrier": {"bar": "missed, with an error in a change of 0.42 eV, against a bar of 0.40 and 1.50 for predicting no change, once two partly finished cases are counted", "least_change_taken_as_resolved": "0.45 eV"}}, "failed": {"a barrier's change between two contacts on one III–V crystal": "an error in a change of 0.22 eV, against a bar of 0.40 and 0.17 for predicting no change", "a barrier's change between two nitrides or other such compounds on Si or Ge": "an error in a change of 0.36 eV, against a bar of 0.40 and 0.26 for predicting no change"}}, "notes": ["with one cell, the barrier is that of the arrangement found, and another search could give a different one", "on this polar face the barrier is rough, as the potential's slope in the semiconductor's middle is followed in a straight line to the face", "every interface is clean and at 0 K; the search lets the outer 3 to 4 Å of each crystal mix, which for a reactive metal can take up most or all of the contact, as that may be only 11 Å thick", "the search is short and can miss the lowest arrangement, and the barriers have no image lowering or band bending", "the k-mesh is shifted to leave out the zone's centre, so states at a band's very edge aren't sampled; a negative barrier means that the Fermi level lies in the band, and its size is rough", "VASP supplied the band edges' small steps from the k-mesh to the true extrema, and the spin–orbit shift", "the search could add or remove outer atoms, so the element that meets the contact needn't be the one that usually ends this face"], "caution": "Some of these results are doubtful; see the notes after them.", "electron_barrier_eV": -0.25, "hole_barrier_eV": 1.66, "hse06_band_gap_eV": 1.41, "interface_energy_J_per_m2": 1.26, "interface_energy_with_no_reservoir_J_per_m2": 3.35, "values_are": "means over the cells", "cells_without_a_result": 0, "barrier_standard_error_eV": 0.14, "barrier_standard_error_is": "from the 0.14 eV by which such a contact's cells usually scatter", "chemical_potentials_against_the_elements_eV": {"Cd": -0.76, "Se": -0.76, "Ti": -1.95, "N": -1.95}, "cells": [{"contact_face": "(111)", "contact_strains_percent": [-3.2, -3.2], "area_angstrom2": 65.4, "formula": "Cd27N45Se34Ti51", "electron_barrier_eV": -0.25, "hole_barrier_eV": 1.66, "interface_energy_J_per_m2": 1.26, "rough_electron_barrier_at_the_opposite_face_eV": 0.63, "depth_of_the_deepest_atom_whose_bonding_differs_from_the_bulks_angstrom": 3.6, "k_mesh": [4, 4, 1], "largest_force_eV_per_angstrom": 0.109, "relaxation_settled": true, "thickest_mixed_layer_angstrom": 0.0, "contact_atoms": 96, "contact_atoms_over_3.6_angstrom_from_the_semiconductors": 65, "structure_from_the_learned_potential": {"lattice_angstrom": [[8.692, 0.0, 0.0], [-4.346, 7.528, 0.0], [-1.96, -1.421, 40.242]], "species": ["Ti", "Ti", "Ti", "Ti", "Ti", "Ti", "Ti", "Ti", "Ti", "N", "N", "N", "N", "N", "N", "N", "N", "N", "Ti", "Ti", "Ti", "Ti", "Ti", "Ti", "Ti", "Ti", "Cd", "Se", "Se", "Se", "Se", "Cd", "Cd", "Se", "Se", "Se", "Se", "Cd", "Cd", "Cd", "Cd", "Se", "Se", "Se", "Se", "Cd", "Cd", "Cd", "Cd", "Se", "Se", "Se", "Se", "Cd", "Cd", "Cd", "Cd", "Se", "Se", "Se", "Se", "Cd", "Cd", "Cd", "Cd", "Se", "Se", "Se", "Se", "Cd", "Cd", "Cd", "Cd", "Se", "Se", "Se", "Se", "Cd", "Cd", "Cd", "Cd", "Se", "Se", "Se", "Se", "Se", "Se", "Ti", "Ti", "Ti", "Ti", "Ti", "Ti", "Ti", "N", "N", "N", "N", "N", "N", "N", "N", "N", "Ti", "Ti", "Ti", "Ti", "Ti", "Ti", "Ti", "Ti", "Ti", "N", "N", "N", "N", "N", "N", "N", "N", "N", "Ti", "Ti", "Ti", "Ti", "Ti", "Ti", "Ti", "Ti", "Ti", "N", "N", "N", "N", "N", "N", "N", "N", "N", "Ti", "Ti", "Ti", "Ti", "Ti", "Ti", "Ti", "Ti", "Ti", "N", "N", "N", "N", "N", "N", "N", "N", "N"], "cartesian_positions_angstrom": [[2.541, 6.06, -16.615], [1.136, 3.541, -16.593], [8.367, 1.01, -16.594], [2.597, 1.01, -16.579], [-0.275, 6.054, -16.59], [5.485, 0.975, -16.587], [5.492, 6.004, -16.576], [4.065, 3.532, -16.577], [6.904, 3.541, -16.569], [4.026, 5.202, -15.396], [1.136, 0.18, -15.404], [2.585, 2.69, -15.403], [-1.747, 5.206, -15.378], [5.483, 2.67, -15.38], [-0.307, 2.686, -15.391], [6.931, 0.18, -15.3], [1.135, 5.198, -15.3], [4.028, 0.183, -15.287], [4.056, 6.81, -14.266], [2.65, 4.375, -14.264], [-1.793, 6.822, -14.214], [4.061, 1.904, -14.211], [-0.356, 4.367, -14.213], [6.905, 1.887, -14.213], [1.15, 1.845, -14.162], [1.122, 6.879, -14.02], [5.807, 4.178, -12.052], [2.871, 5.872, -12.288], [-0.254, 2.66, -12.252], [-0.584, 5.961, -12.248], [5.416, 1.288, -12.248], [2.68, 2.858, -11.751], [1.038, 0.022, -11.751], [0.104, 0.034, -9.297], [2.203, 3.666, -9.297], [6.359, 3.864, -9.432], [0.038, 7.512, -9.302], [2.182, 6.274, -8.471], [4.376, 2.402, -8.366], [-2.06, 6.313, -8.365], [-0.099, 2.574, -8.476], [2.173, 6.273, -5.757], [4.346, 2.509, -5.757], [-2.173, 6.273, -5.757], [0.0, 2.509, -5.757], [0.0, 0.0, -4.877], [6.519, 3.764, -4.877], [0.0, 7.528, -4.877], [2.173, 3.764, -4.877], [0.0, 0.0, -2.212], [6.519, 3.764, -2.212], [0.0, 7.528, -2.212], [2.173, 3.764, -2.212], [2.173, 6.273, -1.332], [4.346, 2.509, -1.332], [-2.173, 6.273, -1.332], [0.0, 2.509, -1.332], [2.173, 6.273, 1.332], [4.346, 2.509, 1.332], [-2.173, 6.273, 1.332], [0.0, 2.509, 1.332], [0.0, 0.0, 2.212], [6.519, 3.764, 2.212], [0.0, 7.528, 2.212], [2.173, 3.764, 2.212], [0.0, 0.0, 4.877], [6.519, 3.764, 4.877], [0.0, 7.528, 4.877], [2.173, 3.764, 4.877], [2.173, 6.273, 5.757], [4.346, 2.509, 5.757], [-2.173, 6.273, 5.757], [0.0, 2.509, 5.757], [2.17, 6.271, 8.414], [4.32, 2.556, 8.411], [-2.184, 6.22, 8.502], [0.111, 2.566, 8.424], [4.334, 0.036, 9.112], [-0.008, 0.048, 9.142], [6.576, 3.646, 9.272], [2.244, 3.845, 9.518], [2.09, 1.864, 11.795], [0.424, 4.679, 11.795], [8.046, 0.305, 11.814], [4.77, 0.307, 11.826], [3.842, 4.641, 11.85], [6.201, 3.296, 11.909], [6.418, 1.311, 13.553], [2.126, 3.756, 13.572], [0.653, 1.265, 13.715], [0.601, 6.246, 13.712], [-0.903, 3.828, 13.731], [3.668, 6.198, 13.739], [3.476, 1.283, 13.75], [2.106, 5.444, 14.79], [0.614, 2.957, 14.793], [3.51, 2.925, 14.838], [-0.831, 5.455, 14.843], [2.077, 0.447, 14.852], [7.861, 0.428, 14.85], [4.985, 0.44, 14.852], [6.428, 2.925, 14.899], [4.953, 5.48, 14.945], [-2.313, 4.641, 16.019], [4.977, 2.132, 16.033], [3.514, 4.569, 16.055], [-0.846, 7.11, 16.061], [2.08, 7.117, 16.073], [-3.69, 7.152, 16.092], [0.657, 4.597, 16.084], [-0.8, 2.099, 16.1], [2.041, 2.131, 16.12], [6.423, 1.267, 17.339], [4.971, 3.777, 17.336], [3.523, 1.273, 17.342], [3.523, 6.287, 17.348], [2.075, 3.785, 17.369], [0.624, 1.273, 17.378], [0.629, 6.287, 17.337], [-0.82, 3.784, 17.338], [-2.268, 6.29, 17.342], [3.52, 2.946, 18.606], [2.073, 5.451, 18.606], [0.63, 2.94, 18.608], [4.97, 0.435, 18.599], [-0.822, 5.453, 18.6], [6.421, 2.942, 18.6], [2.068, 0.436, 18.609], [4.971, 5.454, 18.602], [7.873, 0.438, 18.616], [4.973, 2.106, 19.855], [3.526, 4.618, 19.86], [2.078, 2.105, 19.868], [2.075, 7.125, 19.862], [0.626, 4.615, 19.86], [-0.823, 2.11, 19.867], [-0.822, 7.127, 19.855], [-2.271, 4.614, 19.852], [-3.719, 7.122, 19.868], [2.075, 3.781, 21.11], [0.62, 6.289, 21.105], [-0.828, 3.785, 21.109], [3.528, 1.267, 21.111], [-2.266, 6.283, 21.108], [4.975, 3.777, 21.108], [0.627, 1.27, 21.114], [3.522, 6.284, 21.113], [6.413, 1.272, 21.111], [3.527, 2.94, 22.371], [2.072, 5.45, 22.377], [0.627, 2.946, 22.377], [4.968, 0.429, 22.382], [-0.827, 5.454, 22.35], [6.422, 2.948, 22.381], [2.081, 0.427, 22.378], [4.98, 5.45, 22.378], [7.871, 0.432, 22.382]]}, "structure_relaxed_in_r2scan": {"lattice_angstrom": [[8.692, 0.0, 0.0], [-4.346, 7.528, 0.0], [-1.96, -1.428, 40.212]], "species": ["Ti", "Ti", "Ti", "Ti", "Ti", "Ti", "Ti", "Ti", "Ti", "N", "N", "N", "N", "N", "N", "N", "N", "N", "Ti", "Ti", "Ti", "Ti", "Ti", "Ti", "Ti", "Ti", "Cd", "Se", "Se", "Se", "Se", "Cd", "Cd", "Se", "Se", "Se", "Se", "Cd", "Cd", "Cd", "Cd", "Se", "Se", "Se", "Se", "Cd", "Cd", "Cd", "Cd", "Se", "Se", "Se", "Se", "Cd", "Cd", "Cd", "Cd", "Se", "Se", "Se", "Se", "Cd", "Cd", "Cd", "Cd", "Se", "Se", "Se", "Se", "Cd", "Cd", "Cd", "Cd", "Se", "Se", "Se", "Se", "Cd", "Cd", "Cd", "Cd", "Se", "Se", "Se", "Se", "Se", "Se", "Ti", "Ti", "Ti", "Ti", "Ti", "Ti", "Ti", "N", "N", "N", "N", "N", "N", "N", "N", "N", "Ti", "Ti", "Ti", "Ti", "Ti", "Ti", "Ti", "Ti", "Ti", "N", "N", "N", "N", "N", "N", "N", "N", "N", "Ti", "Ti", "Ti", "Ti", "Ti", "Ti", "Ti", "Ti", "Ti", "N", "N", "N", "N", "N", "N", "N", "N", "N", "Ti", "Ti", "Ti", "Ti", "Ti", "Ti", "Ti", "Ti", "Ti", "N", "N", "N", "N", "N", "N", "N", "N", "N"], "cartesian_positions_angstrom": [[2.529, 6.064, -16.617], [1.134, 3.54, -16.593], [8.371, 1.013, -16.599], [2.593, 1.012, -16.576], [-0.269, 6.055, -16.59], [5.483, 0.973, -16.589], [5.486, 6.006, -16.586], [4.062, 3.535, -16.578], [6.899, 3.544, -16.578], [4.009, 5.213, -15.421], [1.128, 0.185, -15.386], [2.574, 2.693, -15.385], [-1.748, 5.217, -15.407], [5.475, 2.669, -15.404], [-0.31, 2.688, -15.381], [6.938, 0.186, -15.31], [1.136, 5.189, -15.303], [4.015, 0.192, -15.292], [4.051, 6.8, -14.259], [2.662, 4.383, -14.256], [-1.807, 6.81, -14.215], [4.065, 1.924, -14.211], [-0.363, 4.379, -14.221], [6.896, 1.888, -14.218], [1.135, 1.851, -14.183], [1.126, 6.878, -14.077], [5.694, 4.24, -12.262], [2.823, 5.895, -12.264], [-0.226, 2.659, -12.258], [-0.585, 5.976, -12.248], [5.407, 1.283, -12.246], [2.687, 2.851, -11.723], [1.034, 0.017, -11.73], [0.116, 0.026, -9.264], [2.211, 3.651, -9.261], [6.377, 3.848, -9.492], [0.046, 7.502, -9.266], [2.2, 6.258, -8.489], [4.422, 2.417, -8.374], [-2.057, 6.257, -8.375], [-0.125, 2.583, -8.485], [2.173, 6.273, -5.757], [4.346, 2.509, -5.757], [-2.173, 6.273, -5.757], [0.0, 2.509, -5.757], [0.0, 0.0, -4.877], [6.519, 3.764, -4.877], [0.0, 7.528, -4.877], [2.173, 3.764, -4.877], [0.0, 0.0, -2.212], [6.519, 3.764, -2.212], [0.0, 7.528, -2.212], [2.173, 3.764, -2.212], [2.173, 6.273, -1.332], [4.346, 2.509, -1.332], [-2.173, 6.273, -1.332], [0.0, 2.509, -1.332], [2.173, 6.273, 1.332], [4.346, 2.509, 1.332], [-2.173, 6.273, 1.332], [0.0, 2.509, 1.332], [0.0, 0.0, 2.212], [6.519, 3.764, 2.212], [0.0, 7.528, 2.212], [2.173, 3.764, 2.212], [0.0, 0.0, 4.877], [6.519, 3.764, 4.877], [0.0, 7.528, 4.877], [2.173, 3.764, 4.877], [2.173, 6.273, 5.757], [4.346, 2.509, 5.757], [-2.173, 6.273, 5.757], [0.0, 2.509, 5.757], [2.189, 6.312, 8.407], [4.366, 2.562, 8.4], [-2.169, 6.229, 8.488], [0.168, 2.587, 8.42], [4.34, 0.045, 9.153], [0.023, 0.07, 9.176], [6.625, 3.663, 9.289], [2.314, 3.883, 9.498], [2.08, 1.863, 11.814], [0.396, 4.694, 11.816], [8.056, 0.293, 11.827], [4.757, 0.313, 11.846], [3.812, 4.634, 11.854], [6.251, 3.276, 11.9], [6.428, 1.288, 13.565], [2.109, 3.751, 13.611], [0.665, 1.265, 13.735], [0.583, 6.231, 13.727], [-0.924, 3.835, 13.756], [3.643, 6.171, 13.749], [3.471, 1.294, 13.763], [2.093, 5.451, 14.811], [0.596, 2.946, 14.812], [3.5, 2.916, 14.866], [-0.819, 5.442, 14.89], [2.078, 0.452, 14.886], [7.853, 0.411, 14.841], [4.98, 0.439, 14.844], [6.428, 2.909, 14.912], [4.949, 5.47, 14.958], [-2.327, 4.647, 16.024], [4.979, 2.136, 16.038], [3.5, 4.571, 16.064], [-0.861, 7.106, 16.066], [2.064, 7.124, 16.084], [-3.69, 7.144, 16.085], [0.673, 4.578, 16.085], [-0.798, 2.09, 16.117], [2.017, 2.136, 16.14], [6.412, 1.263, 17.334], [4.972, 3.77, 17.346], [3.523, 1.261, 17.352], [3.517, 6.28, 17.348], [2.074, 3.777, 17.396], [0.624, 1.261, 17.39], [0.624, 6.282, 17.343], [-0.825, 3.774, 17.352], [-2.277, 6.278, 17.354], [3.511, 2.944, 18.615], [2.07, 5.443, 18.625], [0.625, 2.93, 18.628], [4.982, 0.427, 18.617], [-0.834, 5.457, 18.609], [6.411, 2.927, 18.618], [2.063, 0.431, 18.608], [4.969, 5.44, 18.611], [7.863, 0.435, 18.613], [4.96, 2.102, 19.85], [3.524, 4.615, 19.854], [2.07, 2.096, 19.857], [2.066, 7.119, 19.846], [0.62, 4.607, 19.852], [-0.825, 2.109, 19.851], [-0.827, 7.125, 19.842], [-2.279, 4.605, 19.837], [-3.726, 7.118, 19.85], [2.078, 3.776, 21.088], [0.619, 6.284, 21.081], [-0.835, 3.783, 21.071], [3.524, 1.253, 21.072], [-2.266, 6.271, 21.086], [4.974, 3.78, 21.076], [0.616, 1.266, 21.09], [3.507, 6.288, 21.068], [6.42, 1.258, 21.081], [3.525, 2.933, 22.338], [2.064, 5.445, 22.352], [0.62, 2.942, 22.352], [4.958, 0.426, 22.362], [-0.832, 5.45, 22.306], [6.417, 2.942, 22.353], [2.074, 0.424, 22.356], [4.97, 5.446, 22.356], [7.868, 0.425, 22.362]]}}], "notes_on_the_results": {"notes": ["in cell 1 the two interfaces together are rich in the semiconductor's anions, as the search could choose among a face's endings and add atoms; a real contact with fewer to draw on could have another barrier", "at electron barriers under 0.16 eV the Fermi level is inside r²SCAN's own conduction band, whose electrons may hold the barrier up", "the search could add or remove atoms at the chemical potentials given, as if from a reservoir, and the interface energy includes what that gained; had the two crystals been their only source, with pure elements left over, the same cells would give 3.35 J/m², or less if those elements reacted in turn", "the calculated gap is 0.2 to 0.4 eV narrower than the measured one"]}, "run_times": ["structure search with the learned potential PET-MAD, 2 runs (120 to 157 atoms): 825 to 983 s each on 16 vCPUs (AMD EPYC).", "r²SCAN relaxation in our DFT code (157 atoms): 240 s on 16 vCPUs (AMD EPYC).", "r²SCAN single point in our DFT code (157 atoms): 1,217 s on 16 vCPUs (AMD EPYC)."]}